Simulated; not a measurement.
{"property": "core-level binding energies and their shifts (XPS)", "surface": "bare Al(111)", "species": "WF6 (tungsten hexafluoride), adsorbed whole. 3 of its F are each bonded to 1 Al of the surface.", "structure_from": "r²SCAN+rVV10 in our DFT code relaxed it, after a search with a learned potential. It's the lowest structure found in which the adsorbate stays whole, and its reactions, which may lead lower, weren't searched for. In that functional it lies at -1.60 eV from the clean slab and the free adsorbate.", "series": ["Core levels after adsorption of compounds of W on bare Al(111), changing the ligands", "Core levels after adsorption of the compounds MF6 on bare Al(111), changing the central atom M", "Core levels after adsorption of WF6 on the close-packed faces of bare metals, changing the metal"], "slab": "The slab was cut from the bulk crystal, with 4 atomic layers. The lowest 2 are held at the bulk's places. Here its cell has 64 Al, W and 6 F in all, on 1.10 nm², which makes 0.91 of the added species per nm².", "definition": "A binding energy is the energy that takes one electron out of that atom's core shell, with the other electrons relaxed and the nuclei held, as in the main line of an X-ray photoelectron spectrum (XPS). It counts from the Fermi level. For a shift from a gas, the clean face's work function is added. A shift is this line less the other, so that a positive one is a higher binding energy. Its initial-state part is the change in the depth of the shell's Kohn–Sham level without a hole, and its final-state part is the rest, which is negative where the hole is better screened. Satellites, multiplets and vibrations are left out.", "method": "Plane-wave PAW DFT in VASP 6.6.1, in r²SCAN, RPBE and PBEsol, all on that one structure, with a cutoff of 450 eV, real-space projectors, Gaussian smearing of 0.15 eV, a Γ-centred 3×3 mesh, and the Coulomb kernel cut off across the vacuum. The PAW files are Al_GW, W_sv_GW and F. Each energy is the difference of two self-consistent total energies, with and without the hole (ΔSCF). The hole is spherical and has no spin, and the rest of the core is frozen. The runs are spin-polarised, with a free moment. The electron goes to the Fermi level. Our own classical correction, for a charge and its mirror image with the calculated dipole, takes out the repulsion of the hole's periodic images. Where a run lost the species' moment, it was started again with a moment held at first and then freed, and the lower state is used, unless that start failed or strongly magnetised the slab. Charges are Bader's, from critic2, and count the hole's own. They're only a rough guide to a shift, since a hole makes its atom's basin swell, and the border between two atoms of one element moves easily. So a species' gain of Bader electrons overstates what the hole draws from the slab, most of all where its atom is bonded to the surface. A bond here is a distance within about 0.4 Å of the sum of two covalent radii.", "scale": "The calculation gives only differences, so each functional is made to match one measured line of each element, which no shift depends on: W 4f7/2 at 31.4 eV from the Fermi level in tungsten (as given by the X-Ray Data Booklet); F 1s at 694.31 eV in HF gas (as given by Beach, 1985); Al 2p3/2 at 72.7 eV from the Fermi level in aluminium (as given by Preobrajenski et al., 2021).", "known_errors": "Our lab check was on faces of metals, clean and with atoms or small molecules. r²SCAN missed 19 measured shifts of the substrate's own top atoms by 0.07 eV on average, or 20% of their mean size (RPBE by 0.06 eV and PBEsol by 0.06 eV), and by 0.1 at most, and had the right sign in 15 of the 15 of 0.2 eV or more. It missed 34 binding energies by 0.20 eV on average, or 0.05% (RPBE by 0.26 eV and PBEsol by 0.27 eV), and by 0.7 at most. In a change of those from one species or surface to another it missed by 0.29 eV, or 23% of the changes' mean size. That met our own marks. It had no case like this one, with such a species on this sort of substrate, so these values' errors may be larger. A transition metal's own line in a compound is less sure: r²SCAN missed 6 measured shifts of Ti, Cr, Fe and Co between gases by 0.45 eV on average, or 18% (HSE06 by 0.30 eV). The scale of W is set in a metallic crystal, and carries over to other materials less well. On such scales r²SCAN's binding energies of gases were off from measurements by -0.1 to +0.1 eV for Sn, -1.2 to -0.3 eV for Ti, -1.1 to -0.3 eV for Cr, +0.3 to +0.4 eV for Fe and +0.2 to +0.9 eV for Co (at most 0.3%), and no other element was tested. A distance between such a line and another element's has that error too, and shifts between like compounds should be surer. On the molecules by which we chose the PAW files, r²SCAN's shifts differed on average from those of all-electron PySCF, whose whole core relaxes, by 0.07 eV for W (1%; 4 molecules; 0.03 eV in the final-state part alone), 0.03 eV for F (3%; 8 molecules; 0.01 eV in the final-state part alone) and 0.15 eV for Al (6%; 6 molecules; 0.09 eV in the final-state part alone). In tests on Al, Cu or Ru, a line moved by 0.02 eV on average and 0.07 at most with the holes twice as far apart, at the same coverage (6 holes, in PBEsol); by 0.01 eV on average and 0.02 at most with a finer k-mesh (6 holes, in PBEsol); by 0.04 eV on average and 0.14 at most with a cutoff of 600 eV and exact projectors (6 holes, in r²SCAN). At the top of a tall species the holes' distance moved one by 0.11 eV. No thicker slab of a metal was tested. No shift of a surface species from a free molecule was checked against measurements, and such a one also has the error of the face's vacuum level. The lines are for this coverage, and include the field of the species in the other cells. In three PBEsol tests outside metals, a quarter of the coverage moved a line by 0.14 to 0.37 eV, or 14 to 27% of the species' change to the vacuum level. A line also depends on its structure: bonds 0.02 Å shorter moved one molecule's Hf 4f by 0.22 eV.", "substrate": {"about": "Its own lines are of a hole in a supercell of 64 atoms of the bulk crystal, at the slab's calculated lattice. The scales' crystals have lattices of their own, so even a pure metal's line can differ a little from the one that sets its scale.", "binding_energy_eV": {"Al 2p3/2": {"r²SCAN": 72.65, "RPBE": 72.64, "PBEsol": 72.64}}, "clean_face's_work_function_eV": {"r²SCAN": 4.07, "RPBE": 3.97, "PBEsol": 4.1}, "work_function_with_the_species_in_r²SCAN_eV": 5.13}, "lines": [{"line": "W 4f7/2", "atom": "W1", "which_is": "W in WF6, bonded to 6 F", "atoms_like_it_with_itself": 1, "bond_lengths_ang": {"F": [1.84, 1.87, 1.87, 2.04, 2.09, 2.09]}, "height_over_the_clean_face's_outermost_heavy_atom_ang": 3.4, "doubt": "The atom has a moment, so its measured line is split by the hole's spin, and this is only about the mean of those parts.", "binding_energy_eV": {"r²SCAN": 32.81, "RPBE": 32.97, "PBEsol": 33.03}, "shifts": [{"from": "free WF6's W bonded to 6 F", "eV": {"r²SCAN": -8.99, "RPBE": -8.24, "PBEsol": -8.06}, "initial-state_part_in_r²SCAN_eV": -4.09, "final-state_part_in_r²SCAN_eV": -4.9}], "in_r²SCAN": {"bader_charge_without_and_with_the_hole_e": [2.73, 2.43], "species'_gain_of_bader_electrons_with_the_hole": 1.22, "moment_without_and_with_the_hole_muB": [1.39, 2.25], "correction_for_the_hole's_images_already_included_eV": -0.02}}, {"line": "F 1s", "atom": "F2", "which_is": "F in WF6, bonded to W, and to Al of the surface", "atoms_like_it_with_itself": 3, "bond_lengths_ang": {"W": [2.09], "surface Al": [1.84]}, "height_over_the_clean_face's_outermost_heavy_atom_ang": 2.1, "binding_energy_eV": {"r²SCAN": 685.57, "RPBE": 685.54, "PBEsol": 685.73}, "shifts": [{"from": "free WF6's F bonded to W", "eV": {"r²SCAN": -3.76, "RPBE": -3.63, "PBEsol": -3.51}, "initial-state_part_in_r²SCAN_eV": -1.19, "final-state_part_in_r²SCAN_eV": -2.57}], "in_r²SCAN": {"bader_charge_without_and_with_the_hole_e": [-0.86, -0.11], "species'_gain_of_bader_electrons_with_the_hole": 0.49, "range_of_the_like_atoms'_initial-state_shifts_from_this_one_eV": [0.0, 0.28], "correction_for_the_hole's_images_already_included_eV": 0.0}}, {"line": "F 1s", "atom": "F3", "which_is": "F in WF6, bonded to W", "atoms_like_it_with_itself": 2, "bond_lengths_ang": {"W": [1.87]}, "height_over_the_clean_face's_outermost_heavy_atom_ang": 4.4, "doubt": "The hole draws much of an electron from the slab, although it lies over 4 Å above the surface. That state may be weak in a spectrum, whose main line would then lie higher.", "binding_energy_eV": {"r²SCAN": 684.21, "RPBE": 684.38, "PBEsol": 684.5}, "shifts": [{"from": "free WF6's F bonded to W", "eV": {"r²SCAN": -5.12, "RPBE": -4.79, "PBEsol": -4.74}, "initial-state_part_in_r²SCAN_eV": -2.3, "final-state_part_in_r²SCAN_eV": -2.82}], "in_r²SCAN": {"bader_charge_without_and_with_the_hole_e": [-0.62, 0.02], "species'_gain_of_bader_electrons_with_the_hole": 0.79, "range_of_the_like_atoms'_initial-state_shifts_from_this_one_eV": [0.0, 0.07], "correction_for_the_hole's_images_already_included_eV": -0.07}}, {"line": "F 1s", "atom": "F4", "which_is": "F in WF6, bonded to W", "atoms_like_it_with_itself": 1, "bond_lengths_ang": {"W": [1.84]}, "height_over_the_clean_face's_outermost_heavy_atom_ang": 4.0, "doubt": "The hole draws much of an electron from the slab, although it lies over 4 Å above the surface. That state may be weak in a spectrum, whose main line would then lie higher.", "binding_energy_eV": {"r²SCAN": 684.59, "RPBE": 684.75, "PBEsol": 684.87}, "shifts": [{"from": "free WF6's F bonded to W", "eV": {"r²SCAN": -4.74, "RPBE": -4.42, "PBEsol": -4.37}, "initial-state_part_in_r²SCAN_eV": -1.62, "final-state_part_in_r²SCAN_eV": -3.12}], "in_r²SCAN": {"bader_charge_without_and_with_the_hole_e": [-0.6, 0.02], "species'_gain_of_bader_electrons_with_the_hole": 0.81, "correction_for_the_hole's_images_already_included_eV": -0.03}}, {"line": "Al 2p3/2", "atom": "Al5", "which_is": "surface Al bonded to 9 Al, and to F of the species", "atoms_like_it_with_itself": 3, "bond_lengths_ang": {"Al": "2.80 to 2.97", "species F": [1.84]}, "height_over_the_clean_face's_outermost_heavy_atom_ang": 0.2, "binding_energy_eV": {"r²SCAN": 73.21, "RPBE": 73.22, "PBEsol": 73.21}, "shifts": [{"from": "the substrate's own line", "eV": {"r²SCAN": 0.56, "RPBE": 0.58, "PBEsol": 0.57}, "initial-state_part_in_r²SCAN_eV": 0.46, "final-state_part_in_r²SCAN_eV": 0.1}], "in_r²SCAN": {"bader_charge_without_and_with_the_hole_e": [0.62, -0.61], "correction_for_the_hole's_images_already_included_eV": 0.0}}], "agreement_of_the_functionals": {"shifts_whose_sign_they_agree_on": 5, "shifts_whose_sign_they_disagree_on": 0, "their_mean_span": "0.39 eV, or 8% of the shifts' mean size"}, "clean_face's_top_atoms'_binding_energies_in_r²SCAN_eV": ["Al bonded to 9 Al, 0.0 Å deep: 72.58", "Al bonded to 12 Al, 2.3 Å deep: 72.63"], "structure": {"about": "In Å, with z along the outward normal. The atoms with lines are numbered, and the rest of the species and the slab's nearest atoms follow.", "cell_ang": [[11.281, 0.0, 0.0], [-5.641, 9.77, 0.0], [0.0, 0.0, 22.0]], "atoms": ["W1 0.00 0.00 0.00", "F2 1.33 -0.91 -1.33", "F3 -0.05 -1.56 1.02", "F4 1.50 0.86 0.64", "Al5 1.43 -0.88 -3.17", "F -1.42 0.71 0.97", "F -1.34 -0.79 -1.33", "F -0.12 1.60 -1.34", "Al -0.04 1.67 -3.17", "Al -1.49 -0.87 -3.19", "Al 2.80 -3.31 -3.41", "Al 4.22 -0.85 -3.40", "Al 2.79 1.60 -3.41", "Al -0.04 -3.31 -3.43", "Al -0.03 -0.03 -5.57", "Al 1.38 -2.45 -5.69", "Al 2.77 -0.05 -5.68", "Al 2.76 -8.16 -3.42", "Al 4.19 -5.70 -3.41", "Al 1.37 4.06 -3.40", "Al 2.77 6.48 -3.40"]}, "run_times": ["the ground state of a slab in VASP, in PBEsol and then RPBE and then r²SCAN (71 atoms): 4,134 s on 16 vCPUs (AMD EPYC).", "the ground state of a slab in VASP, in r²SCAN and then RPBE and then PBEsol (71 atoms): 2,255 s on 16 vCPUs (Intel Xeon).", "a core hole of a slab in VASP, in PBEsol and then RPBE and then r²SCAN, 5 runs (71 atoms): 1,182 to 4,862 s each on 16 vCPUs (AMD EPYC, Intel Xeon)."]}